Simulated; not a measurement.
{"series": "on several surfaces: SnCl₄ binds at X–H and loses Cl as HCl", "what_changes": "the surface", "about": "These values are gathered from the members' own records, and the series may have further members that aren't given here. A pair of members is compared in the methods that have both. The methods disagree on it if two put it in opposite orders, each by more than any stated margin, and it's otherwise too close to tell if one is within that margin. Signs are counted likewise. A percentage is null where the mean size is within the margin. Agreement between methods doesn't show that they're right.", "quantities": [{"quantity": "the barrier from the lowest earlier minimum on the surface to the saddle, in eV", "methods_and_checks": [{"for": ["amorphous InGaZnO₄ with 6.9 OH per nm²", "hydroxylated monoclinic HfO₂(-111), with 2.3 terminal OH and 2.3 bridging OH per nm²", "hydroxylated wurtzite ZnO(0001), with 5.6 bridging OH per nm²", "hydroxylated α-Al₂O₃(0001), with 15.3 bridging OH per nm²"], "about": "Plane-wave PAW DFT on slabs in VASP 6.6.1, with no zero-point terms. A learned potential proposed the structures, r²SCAN+rVV10 converged them, and any other method is a single point on those. This sort of step missed our check against measurements. Against 4 measured apparent activation energies, of silanes with silica's OH and of water with Al–CH₃, with zero-point terms added, r²SCAN+rVV10 was off by 0.27 eV on average (31% of their mean size), and too low in 2. On the same structures the error was 0.26 eV (30%) in HSE06-D3(BJ), 0.28 eV (33%) in rev-vdW-DF2, 0.48 eV (56%) in RPBE. Of 5 differences over 0.3 eV between those cases, r²SCAN+rVV10 had the right sign in 3, and was off by 0.45 eV (55%) on average. One reference was measured in supercritical CO₂, and one is our slope through two measured rates. No barrier of a metal precursor, or on a nitride, was checked. As a rough test of energies, one molecule's ligand exchanges in r²SCAN+rVV10 released this share of a whole cycle's measured heat, which includes the film's condensation: 72% for Al₂O₃. These checks, and any counts of repeated searches, are from calculations in our DFT code, another code. On our DFT code's structures for 81 cases, VASP's barriers and energies differed from that code's by a mean 0.016 eV in r²SCAN+rVV10 (1.4% of their mean size), by 0.009 eV or less in HSE06-D3(BJ) and RPBE (under 1%), and by 0.031 eV in rev-vdW-DF2 (3%). In the 38 quickest of 64 cases that were repeated whole, r²SCAN+rVV10's values differed by a median 0.013 eV (1%). But three of those searches ended with another path or site, and had values up to fourfold, or 1.5 eV, apart. RPBE has no dispersion term, so can put a state that dispersion binds, as it does a large adsorbed molecule, far too high. The methods' agreement is therefore also counted without it."}, {"for": ["α-cristobalite SiO₂(101) with 4.9 single silanols per nm²", "β-Si₃N₄(0001) with 6.0 NH₂ and 6.0 NH per nm²"], "about": "Plane-wave PAW DFT on slabs in VASP 6.6.1, with no zero-point terms. A learned potential proposed the structures, r²SCAN+rVV10 converged them, and any other method is a single point on those. This sort of step missed our check against measurements. Against 4 measured apparent activation energies, of silanes with silica's OH and of water with Al–CH₃, with zero-point terms added, r²SCAN+rVV10 was off by 0.27 eV on average (31% of their mean size), and too low in 2. On the same structures the error was 0.26 eV (30%) in HSE06-D3(BJ), 0.28 eV (33%) in rev-vdW-DF2, 0.48 eV (56%) in RPBE. Of 5 differences over 0.3 eV between those cases, r²SCAN+rVV10 had the right sign in 3, and was off by 0.45 eV (55%) on average. One reference was measured in supercritical CO₂, and one is our slope through two measured rates. No barrier of a metal precursor, or on a nitride, was checked. As a rough test of energies, one molecule's ligand exchanges in r²SCAN+rVV10 released this share of a whole cycle's measured heat, which includes the film's condensation: 72% for Al₂O₃. These checks, and any counts of repeated searches, are from calculations in our DFT code, another code. On our DFT code's structures for 81 cases, VASP's barriers and energies differed from that code's by a mean 0.016 eV in r²SCAN+rVV10 (1.4% of their mean size), by 0.009 eV or less in HSE06-D3(BJ) and RPBE (under 1%), and by 0.031 eV in rev-vdW-DF2 (3%). In the 38 quickest of 64 cases that were repeated whole, r²SCAN+rVV10's values differed by a median 0.013 eV (1%). But three of those searches ended with another path or site, and had values up to fourfold, or 1.5 eV, apart. RPBE has no dispersion term, so can put a state that dispersion binds, as it does a large adsorbed molecule, far too high. The methods' agreement is therefore also counted without it. A value “on a cluster” is a hybrid's on the slab, corrected to the named method on a cluster that is cut from it, and so isn't independent of that hybrid's."}], "members": [{"member": "amorphous InGaZnO₄ with 6.9 OH per nm²", "note": "The path rises with no saddle."}, {"member": "hydroxylated monoclinic HfO₂(-111), with 2.3 terminal OH and 2.3 bridging OH per nm²", "note": "Its own record lists a doubt.", "r²SCAN+rVV10": 1.22, "HSE06-D3(BJ)": 1.17, "rev-vdW-DF2": 1.12, "RPBE": 1.06}, {"member": "hydroxylated wurtzite ZnO(0001), with 5.6 bridging OH per nm²", "note": "Its own record lists a doubt. Its barrier is out of a deeper well, in which a ligand has passed to the surface.", "r²SCAN+rVV10": 1.49, "HSE06-D3(BJ)": 1.56, "rev-vdW-DF2": 1.37, "RPBE": 1.38}, {"member": "hydroxylated α-Al₂O₃(0001), with 15.3 bridging OH per nm²", "r²SCAN+rVV10": 0.7, "HSE06-D3(BJ)": 0.69, "rev-vdW-DF2": 0.69, "RPBE": 0.62}, {"member": "α-cristobalite SiO₂(101) with 4.9 single silanols per nm²", "r²SCAN+rVV10": 0.85, "CCSD(T) on a cluster": 0.92, "HSE06-D3(BJ)": 0.85, "rev-vdW-DF2": 0.84, "RPBE": 1.07, "ωB97M-V on a cluster": 0.89}, {"member": "β-Si₃N₄(0001) with 6.0 NH₂ and 6.0 NH per nm²", "r²SCAN+rVV10": 1.29, "HSE06-D3(BJ)": 1.23, "rev-vdW-DF2": 1.2, "RPBE": 1.21}], "agreement": {"margin": 0.03, "all methods but RPBE and CCSD(T) on a cluster and ωB97M-V on a cluster": {"on_each_member's_sign": {"agree": 5, "disagree": 0}, "on_each_pair's_order": {"agree": 10, "disagree": 0}}, "all methods": {"on_each_member's_sign": {"agree": 5, "disagree": 0}, "on_each_pair's_order": {"agree": 9, "disagree": 0, "too_close_to_tell": 1}}, "HSE06-D3(BJ) against r²SCAN+rVV10": {"on_each_member's_sign": {"agree": 5, "disagree": 0}, "on_each_pair's_order": {"agree": 10, "disagree": 0}, "mean_difference": -0.01, "mean_absolute_difference_as_percent_of_the_mean_size": 3.4, "mean_absolute_difference_in_changes_between_members_as_percent_of_their_mean_size": 15.3}, "rev-vdW-DF2 against r²SCAN+rVV10": {"on_each_member's_sign": {"agree": 5, "disagree": 0}, "on_each_pair's_order": {"agree": 10, "disagree": 0}, "mean_difference": -0.066, "mean_absolute_difference_as_percent_of_the_mean_size": 5.9, "mean_absolute_difference_in_changes_between_members_as_percent_of_their_mean_size": 15.3}, "RPBE against r²SCAN+rVV10": {"on_each_member's_sign": {"agree": 5, "disagree": 0}, "on_each_pair's_order": {"agree": 9, "disagree": 0, "too_close_to_tell": 1}, "mean_difference": -0.042, "mean_absolute_difference_as_percent_of_the_mean_size": 11.7, "mean_absolute_difference_in_changes_between_members_as_percent_of_their_mean_size": 39.1}}}, {"quantity": "the largest rise on the whole way from the reactants to the products, any desorption included, in eV", "methods_and_checks": [{"for": ["amorphous InGaZnO₄ with 6.9 OH per nm²", "hydroxylated monoclinic HfO₂(-111), with 2.3 terminal OH and 2.3 bridging OH per nm²", "hydroxylated wurtzite ZnO(0001), with 5.6 bridging OH per nm²", "hydroxylated α-Al₂O₃(0001), with 15.3 bridging OH per nm²"], "about": "Plane-wave PAW DFT on slabs in VASP 6.6.1, with no zero-point terms. A learned potential proposed the structures, r²SCAN+rVV10 converged them, and any other method is a single point on those. This sort of step missed our check against measurements. Against 4 measured apparent activation energies, of silanes with silica's OH and of water with Al–CH₃, with zero-point terms added, r²SCAN+rVV10 was off by 0.27 eV on average (31% of their mean size), and too low in 2. On the same structures the error was 0.26 eV (30%) in HSE06-D3(BJ), 0.28 eV (33%) in rev-vdW-DF2, 0.48 eV (56%) in RPBE. Of 5 differences over 0.3 eV between those cases, r²SCAN+rVV10 had the right sign in 3, and was off by 0.45 eV (55%) on average. One reference was measured in supercritical CO₂, and one is our slope through two measured rates. No barrier of a metal precursor, or on a nitride, was checked. As a rough test of energies, one molecule's ligand exchanges in r²SCAN+rVV10 released this share of a whole cycle's measured heat, which includes the film's condensation: 72% for Al₂O₃. These checks, and any counts of repeated searches, are from calculations in our DFT code, another code. On our DFT code's structures for 81 cases, VASP's barriers and energies differed from that code's by a mean 0.016 eV in r²SCAN+rVV10 (1.4% of their mean size), by 0.009 eV or less in HSE06-D3(BJ) and RPBE (under 1%), and by 0.031 eV in rev-vdW-DF2 (3%). In the 38 quickest of 64 cases that were repeated whole, r²SCAN+rVV10's values differed by a median 0.013 eV (1%). But three of those searches ended with another path or site, and had values up to fourfold, or 1.5 eV, apart. RPBE has no dispersion term, so can put a state that dispersion binds, as it does a large adsorbed molecule, far too high. The methods' agreement is therefore also counted without it."}, {"for": ["α-cristobalite SiO₂(101) with 4.9 single silanols per nm²", "β-Si₃N₄(0001) with 6.0 NH₂ and 6.0 NH per nm²"], "about": "Plane-wave PAW DFT on slabs in VASP 6.6.1, with no zero-point terms. A learned potential proposed the structures, r²SCAN+rVV10 converged them, and any other method is a single point on those. This sort of step missed our check against measurements. Against 4 measured apparent activation energies, of silanes with silica's OH and of water with Al–CH₃, with zero-point terms added, r²SCAN+rVV10 was off by 0.27 eV on average (31% of their mean size), and too low in 2. On the same structures the error was 0.26 eV (30%) in HSE06-D3(BJ), 0.28 eV (33%) in rev-vdW-DF2, 0.48 eV (56%) in RPBE. Of 5 differences over 0.3 eV between those cases, r²SCAN+rVV10 had the right sign in 3, and was off by 0.45 eV (55%) on average. One reference was measured in supercritical CO₂, and one is our slope through two measured rates. No barrier of a metal precursor, or on a nitride, was checked. As a rough test of energies, one molecule's ligand exchanges in r²SCAN+rVV10 released this share of a whole cycle's measured heat, which includes the film's condensation: 72% for Al₂O₃. These checks, and any counts of repeated searches, are from calculations in our DFT code, another code. On our DFT code's structures for 81 cases, VASP's barriers and energies differed from that code's by a mean 0.016 eV in r²SCAN+rVV10 (1.4% of their mean size), by 0.009 eV or less in HSE06-D3(BJ) and RPBE (under 1%), and by 0.031 eV in rev-vdW-DF2 (3%). In the 38 quickest of 64 cases that were repeated whole, r²SCAN+rVV10's values differed by a median 0.013 eV (1%). But three of those searches ended with another path or site, and had values up to fourfold, or 1.5 eV, apart. RPBE has no dispersion term, so can put a state that dispersion binds, as it does a large adsorbed molecule, far too high. The methods' agreement is therefore also counted without it. A value “on a cluster” is a hybrid's on the slab, corrected to the named method on a cluster that is cut from it, and so isn't independent of that hybrid's."}], "members": [{"member": "amorphous InGaZnO₄ with 6.9 OH per nm²", "note": "No saddle was found. Its own record lists a doubt. Its path starts with one bond already parted, for which no saddle was located. It lies at whichever site of one amorphous patch its own search chose, so a difference from another member can be that of their sites.", "r²SCAN+rVV10": 1.39, "HSE06-D3(BJ)": 1.33, "rev-vdW-DF2": 1.19, "RPBE": 0.62}, {"member": "hydroxylated monoclinic HfO₂(-111), with 2.3 terminal OH and 2.3 bridging OH per nm²", "note": "Its own record lists a doubt.", "r²SCAN+rVV10": 1.46, "HSE06-D3(BJ)": 1.48, "rev-vdW-DF2": 1.26, "RPBE": 1.14}, {"member": "hydroxylated wurtzite ZnO(0001), with 5.6 bridging OH per nm²", "note": "Its own record lists a doubt. Its barrier is out of a deeper well, in which a ligand has passed to the surface.", "r²SCAN+rVV10": 2.15, "HSE06-D3(BJ)": 2.19, "rev-vdW-DF2": 1.94, "RPBE": 1.43}, {"member": "hydroxylated α-Al₂O₃(0001), with 15.3 bridging OH per nm²", "r²SCAN+rVV10": 0.81, "HSE06-D3(BJ)": 0.74, "rev-vdW-DF2": 0.81, "RPBE": 1.11}, {"member": "α-cristobalite SiO₂(101) with 4.9 single silanols per nm²", "r²SCAN+rVV10": 0.98, "CCSD(T) on a cluster": 0.92, "HSE06-D3(BJ)": 0.86, "rev-vdW-DF2": 0.91, "RPBE": 1.29, "ωB97M-V on a cluster": 0.89}, {"member": "β-Si₃N₄(0001) with 6.0 NH₂ and 6.0 NH per nm²", "r²SCAN+rVV10": 1.36, "HSE06-D3(BJ)": 1.3, "rev-vdW-DF2": 1.21, "RPBE": 1.31}], "agreement": {"margin": 0.03, "all methods but RPBE and CCSD(T) on a cluster and ωB97M-V on a cluster": {"on_each_member's_sign": {"agree": 6, "disagree": 0}, "on_each_pair's_order": {"agree": 14, "disagree": 0, "too_close_to_tell": 1}}, "all methods": {"on_each_member's_sign": {"agree": 6, "disagree": 0}, "on_each_pair's_order": {"agree": 8, "disagree": 4, "too_close_to_tell": 3}}, "HSE06-D3(BJ) against r²SCAN+rVV10": {"on_each_member's_sign": {"agree": 6, "disagree": 0}, "on_each_pair's_order": {"agree": 14, "disagree": 0, "too_close_to_tell": 1}, "mean_difference": -0.0417, "mean_absolute_difference_as_percent_of_the_mean_size": 4.5, "mean_absolute_difference_in_changes_between_members_as_percent_of_their_mean_size": 13.1}, "rev-vdW-DF2 against r²SCAN+rVV10": {"on_each_member's_sign": {"agree": 6, "disagree": 0}, "on_each_pair's_order": {"agree": 14, "disagree": 0, "too_close_to_tell": 1}, "mean_difference": -0.138, "mean_absolute_difference_as_percent_of_the_mean_size": 10.2, "mean_absolute_difference_in_changes_between_members_as_percent_of_their_mean_size": 18.2}, "RPBE against r²SCAN+rVV10": {"on_each_member's_sign": {"agree": 6, "disagree": 0}, "on_each_pair's_order": {"agree": 8, "disagree": 4, "too_close_to_tell": 3}, "mean_difference": -0.208, "mean_absolute_difference_as_percent_of_the_mean_size": 30.3, "mean_absolute_difference_in_changes_between_members_as_percent_of_their_mean_size": 106.9}}}, {"quantity": "the saddle's energy from the gas, in eV", "methods_and_checks": [{"for": ["amorphous InGaZnO₄ with 6.9 OH per nm²", "hydroxylated monoclinic HfO₂(-111), with 2.3 terminal OH and 2.3 bridging OH per nm²", "hydroxylated wurtzite ZnO(0001), with 5.6 bridging OH per nm²", "hydroxylated α-Al₂O₃(0001), with 15.3 bridging OH per nm²"], "about": "Plane-wave PAW DFT on slabs in VASP 6.6.1, with no zero-point terms. A learned potential proposed the structures, r²SCAN+rVV10 converged them, and any other method is a single point on those. This sort of step missed our check against measurements. Against 4 measured apparent activation energies, of silanes with silica's OH and of water with Al–CH₃, with zero-point terms added, r²SCAN+rVV10 was off by 0.27 eV on average (31% of their mean size), and too low in 2. On the same structures the error was 0.26 eV (30%) in HSE06-D3(BJ), 0.28 eV (33%) in rev-vdW-DF2, 0.48 eV (56%) in RPBE. Of 5 differences over 0.3 eV between those cases, r²SCAN+rVV10 had the right sign in 3, and was off by 0.45 eV (55%) on average. One reference was measured in supercritical CO₂, and one is our slope through two measured rates. No barrier of a metal precursor, or on a nitride, was checked. As a rough test of energies, one molecule's ligand exchanges in r²SCAN+rVV10 released this share of a whole cycle's measured heat, which includes the film's condensation: 72% for Al₂O₃. These checks, and any counts of repeated searches, are from calculations in our DFT code, another code. On our DFT code's structures for 81 cases, VASP's barriers and energies differed from that code's by a mean 0.016 eV in r²SCAN+rVV10 (1.4% of their mean size), by 0.009 eV or less in HSE06-D3(BJ) and RPBE (under 1%), and by 0.031 eV in rev-vdW-DF2 (3%). In the 38 quickest of 64 cases that were repeated whole, r²SCAN+rVV10's values differed by a median 0.013 eV (1%). But three of those searches ended with another path or site, and had values up to fourfold, or 1.5 eV, apart. RPBE has no dispersion term, so can put a state that dispersion binds, as it does a large adsorbed molecule, far too high. The methods' agreement is therefore also counted without it."}, {"for": ["α-cristobalite SiO₂(101) with 4.9 single silanols per nm²", "β-Si₃N₄(0001) with 6.0 NH₂ and 6.0 NH per nm²"], "about": "Plane-wave PAW DFT on slabs in VASP 6.6.1, with no zero-point terms. A learned potential proposed the structures, r²SCAN+rVV10 converged them, and any other method is a single point on those. This sort of step missed our check against measurements. Against 4 measured apparent activation energies, of silanes with silica's OH and of water with Al–CH₃, with zero-point terms added, r²SCAN+rVV10 was off by 0.27 eV on average (31% of their mean size), and too low in 2. On the same structures the error was 0.26 eV (30%) in HSE06-D3(BJ), 0.28 eV (33%) in rev-vdW-DF2, 0.48 eV (56%) in RPBE. Of 5 differences over 0.3 eV between those cases, r²SCAN+rVV10 had the right sign in 3, and was off by 0.45 eV (55%) on average. One reference was measured in supercritical CO₂, and one is our slope through two measured rates. No barrier of a metal precursor, or on a nitride, was checked. As a rough test of energies, one molecule's ligand exchanges in r²SCAN+rVV10 released this share of a whole cycle's measured heat, which includes the film's condensation: 72% for Al₂O₃. These checks, and any counts of repeated searches, are from calculations in our DFT code, another code. On our DFT code's structures for 81 cases, VASP's barriers and energies differed from that code's by a mean 0.016 eV in r²SCAN+rVV10 (1.4% of their mean size), by 0.009 eV or less in HSE06-D3(BJ) and RPBE (under 1%), and by 0.031 eV in rev-vdW-DF2 (3%). In the 38 quickest of 64 cases that were repeated whole, r²SCAN+rVV10's values differed by a median 0.013 eV (1%). But three of those searches ended with another path or site, and had values up to fourfold, or 1.5 eV, apart. RPBE has no dispersion term, so can put a state that dispersion binds, as it does a large adsorbed molecule, far too high. The methods' agreement is therefore also counted without it. A value “on a cluster” is a hybrid's on the slab, corrected to the named method on a cluster that is cut from it, and so isn't independent of that hybrid's."}], "members": [{"member": "amorphous InGaZnO₄ with 6.9 OH per nm²", "note": "The path rises with no saddle."}, {"member": "hydroxylated monoclinic HfO₂(-111), with 2.3 terminal OH and 2.3 bridging OH per nm²", "note": "Its own record lists a doubt.", "r²SCAN+rVV10": -0.95, "HSE06-D3(BJ)": -1.0, "rev-vdW-DF2": -0.59, "RPBE": 1.14}, {"member": "hydroxylated wurtzite ZnO(0001), with 5.6 bridging OH per nm²", "note": "Its own record lists a doubt. Its barrier is out of a deeper well, in which a ligand has passed to the surface.", "r²SCAN+rVV10": -2.01, "HSE06-D3(BJ)": -2.11, "rev-vdW-DF2": -1.69, "RPBE": -0.24}, {"member": "hydroxylated α-Al₂O₃(0001), with 15.3 bridging OH per nm²", "r²SCAN+rVV10": -0.72, "HSE06-D3(BJ)": -0.81, "rev-vdW-DF2": -0.58, "RPBE": 1.11}, {"member": "α-cristobalite SiO₂(101) with 4.9 single silanols per nm²", "r²SCAN+rVV10": 0.19, "CCSD(T) on a cluster": 0.27, "HSE06-D3(BJ)": 0.16, "rev-vdW-DF2": 0.3, "RPBE": 1.29, "ωB97M-V on a cluster": 0.18}, {"member": "β-Si₃N₄(0001) with 6.0 NH₂ and 6.0 NH per nm²", "r²SCAN+rVV10": 0.11, "HSE06-D3(BJ)": -0.09, "rev-vdW-DF2": 0.16, "RPBE": 1.31, "ωB97M-V on a cluster": 0.03}], "agreement": {"margin": 0.03, "all methods but RPBE and CCSD(T) on a cluster and ωB97M-V on a cluster": {"on_each_member's_sign": {"agree": 4, "disagree": 1}, "on_each_pair's_order": {"agree": 9, "disagree": 0, "too_close_to_tell": 1}}, "all methods": {"on_each_member's_sign": {"agree": 2, "disagree": 3}, "on_each_pair's_order": {"agree": 8, "disagree": 0, "too_close_to_tell": 2}}, "HSE06-D3(BJ) against r²SCAN+rVV10": {"on_each_member's_sign": {"agree": 4, "disagree": 1}, "on_each_pair's_order": {"agree": 10, "disagree": 0}, "mean_difference": -0.094, "mean_absolute_difference_as_percent_of_the_mean_size": 11.8, "mean_absolute_difference_in_changes_between_members_as_percent_of_their_mean_size": 7.1}, "rev-vdW-DF2 against r²SCAN+rVV10": {"on_each_member's_sign": {"agree": 5, "disagree": 0}, "on_each_pair's_order": {"agree": 9, "disagree": 0, "too_close_to_tell": 1}, "mean_difference": 0.196, "mean_absolute_difference_as_percent_of_the_mean_size": 24.6, "mean_absolute_difference_in_changes_between_members_as_percent_of_their_mean_size": 15.2}, "RPBE against r²SCAN+rVV10": {"on_each_member's_sign": {"agree": 3, "disagree": 2}, "on_each_pair's_order": {"agree": 8, "disagree": 0, "too_close_to_tell": 2}, "mean_difference": 1.6, "mean_absolute_difference_as_percent_of_the_mean_size": 200.8, "mean_absolute_difference_in_changes_between_members_as_percent_of_their_mean_size": 47.8}, "ωB97M-V on a cluster against r²SCAN+rVV10": {"on_each_member's_sign": {"agree": 1, "disagree": 0, "too_close_to_tell": 1}, "on_each_pair's_order": {"agree": 1, "disagree": 0}, "mean_difference": -0.045, "mean_absolute_difference_as_percent_of_the_mean_size": 30.0, "mean_absolute_difference_in_changes_between_members_as_percent_of_their_mean_size": 87.5}}}, {"quantity": "the adsorption energy, in eV", "methods_and_checks": [{"for": ["amorphous InGaZnO₄ with 6.9 OH per nm²", "hydroxylated monoclinic HfO₂(-111), with 2.3 terminal OH and 2.3 bridging OH per nm²", "hydroxylated wurtzite ZnO(0001), with 5.6 bridging OH per nm²", "hydroxylated α-Al₂O₃(0001), with 15.3 bridging OH per nm²"], "about": "Plane-wave PAW DFT on slabs in VASP 6.6.1, with no zero-point terms. A learned potential proposed the structures, r²SCAN+rVV10 converged them, and any other method is a single point on those. This sort of step missed our check against measurements. Against 4 measured apparent activation energies, of silanes with silica's OH and of water with Al–CH₃, with zero-point terms added, r²SCAN+rVV10 was off by 0.27 eV on average (31% of their mean size), and too low in 2. On the same structures the error was 0.26 eV (30%) in HSE06-D3(BJ), 0.28 eV (33%) in rev-vdW-DF2, 0.48 eV (56%) in RPBE. Of 5 differences over 0.3 eV between those cases, r²SCAN+rVV10 had the right sign in 3, and was off by 0.45 eV (55%) on average. One reference was measured in supercritical CO₂, and one is our slope through two measured rates. No barrier of a metal precursor, or on a nitride, was checked. As a rough test of energies, one molecule's ligand exchanges in r²SCAN+rVV10 released this share of a whole cycle's measured heat, which includes the film's condensation: 72% for Al₂O₃. These checks, and any counts of repeated searches, are from calculations in our DFT code, another code. On our DFT code's structures for 81 cases, VASP's barriers and energies differed from that code's by a mean 0.016 eV in r²SCAN+rVV10 (1.4% of their mean size), by 0.009 eV or less in HSE06-D3(BJ) and RPBE (under 1%), and by 0.031 eV in rev-vdW-DF2 (3%). In the 38 quickest of 64 cases that were repeated whole, r²SCAN+rVV10's values differed by a median 0.013 eV (1%). But three of those searches ended with another path or site, and had values up to fourfold, or 1.5 eV, apart. RPBE has no dispersion term, so can put a state that dispersion binds, as it does a large adsorbed molecule, far too high. The methods' agreement is therefore also counted without it."}, {"for": ["α-cristobalite SiO₂(101) with 4.9 single silanols per nm²", "β-Si₃N₄(0001) with 6.0 NH₂ and 6.0 NH per nm²"], "about": "Plane-wave PAW DFT on slabs in VASP 6.6.1, with no zero-point terms. A learned potential proposed the structures, r²SCAN+rVV10 converged them, and any other method is a single point on those. This sort of step missed our check against measurements. Against 4 measured apparent activation energies, of silanes with silica's OH and of water with Al–CH₃, with zero-point terms added, r²SCAN+rVV10 was off by 0.27 eV on average (31% of their mean size), and too low in 2. On the same structures the error was 0.26 eV (30%) in HSE06-D3(BJ), 0.28 eV (33%) in rev-vdW-DF2, 0.48 eV (56%) in RPBE. Of 5 differences over 0.3 eV between those cases, r²SCAN+rVV10 had the right sign in 3, and was off by 0.45 eV (55%) on average. One reference was measured in supercritical CO₂, and one is our slope through two measured rates. No barrier of a metal precursor, or on a nitride, was checked. As a rough test of energies, one molecule's ligand exchanges in r²SCAN+rVV10 released this share of a whole cycle's measured heat, which includes the film's condensation: 72% for Al₂O₃. These checks, and any counts of repeated searches, are from calculations in our DFT code, another code. On our DFT code's structures for 81 cases, VASP's barriers and energies differed from that code's by a mean 0.016 eV in r²SCAN+rVV10 (1.4% of their mean size), by 0.009 eV or less in HSE06-D3(BJ) and RPBE (under 1%), and by 0.031 eV in rev-vdW-DF2 (3%). In the 38 quickest of 64 cases that were repeated whole, r²SCAN+rVV10's values differed by a median 0.013 eV (1%). But three of those searches ended with another path or site, and had values up to fourfold, or 1.5 eV, apart. RPBE has no dispersion term, so can put a state that dispersion binds, as it does a large adsorbed molecule, far too high. The methods' agreement is therefore also counted without it. A value “on a cluster” is a hybrid's on the slab, corrected to the named method on a cluster that is cut from it, and so isn't independent of that hybrid's."}], "members": [{"member": "amorphous InGaZnO₄ with 6.9 OH per nm²", "note": "Its own record lists a doubt. Its path starts with one bond already parted, for which no saddle was located. It lies at whichever site of one amorphous patch its own search chose, so a difference from another member can be that of their sites.", "r²SCAN+rVV10": -2.13, "HSE06-D3(BJ)": -2.07, "rev-vdW-DF2": -1.69, "RPBE": -0.15}, {"member": "hydroxylated monoclinic HfO₂(-111), with 2.3 terminal OH and 2.3 bridging OH per nm²", "note": "Its own record lists a doubt.", "r²SCAN+rVV10": -2.17, "HSE06-D3(BJ)": -2.17, "rev-vdW-DF2": -1.71, "RPBE": 0.08}, {"member": "hydroxylated wurtzite ZnO(0001), with 5.6 bridging OH per nm²", "note": "Its own record lists a doubt. Its barrier is out of a deeper well, in which a ligand has passed to the surface.", "r²SCAN+rVV10": -3.01, "HSE06-D3(BJ)": -3.15, "rev-vdW-DF2": -2.59, "RPBE": -1.34}, {"member": "hydroxylated α-Al₂O₃(0001), with 15.3 bridging OH per nm²", "r²SCAN+rVV10": -1.42, "HSE06-D3(BJ)": -1.5, "rev-vdW-DF2": -1.27, "RPBE": 0.49}, {"member": "α-cristobalite SiO₂(101) with 4.9 single silanols per nm²", "r²SCAN+rVV10": -0.66, "CCSD(T) on a cluster": -0.65, "HSE06-D3(BJ)": -0.69, "rev-vdW-DF2": -0.55, "RPBE": 0.22, "ωB97M-V on a cluster": -0.71}, {"member": "β-Si₃N₄(0001) with 6.0 NH₂ and 6.0 NH per nm²", "r²SCAN+rVV10": -1.19, "HSE06-D3(BJ)": -1.32, "rev-vdW-DF2": -1.04, "RPBE": 0.09}], "agreement": {"margin": 0.03, "all methods but RPBE and CCSD(T) on a cluster and ωB97M-V on a cluster": {"on_each_member's_sign": {"agree": 6, "disagree": 0}, "on_each_pair's_order": {"agree": 14, "disagree": 0, "too_close_to_tell": 1}}, "all methods": {"on_each_member's_sign": {"agree": 2, "disagree": 4}, "on_each_pair's_order": {"agree": 11, "disagree": 3, "too_close_to_tell": 1}}, "HSE06-D3(BJ) against r²SCAN+rVV10": {"on_each_member's_sign": {"agree": 6, "disagree": 0}, "on_each_pair's_order": {"agree": 15, "disagree": 0}, "mean_difference": -0.0533, "mean_absolute_difference_as_percent_of_the_mean_size": 4.2, "mean_absolute_difference_in_changes_between_members_as_percent_of_their_mean_size": 9.4}, "rev-vdW-DF2 against r²SCAN+rVV10": {"on_each_member's_sign": {"agree": 6, "disagree": 0}, "on_each_pair's_order": {"agree": 14, "disagree": 0, "too_close_to_tell": 1}, "mean_difference": 0.288, "mean_absolute_difference_as_percent_of_the_mean_size": 16.4, "mean_absolute_difference_in_changes_between_members_as_percent_of_their_mean_size": 18.8}, "RPBE against r²SCAN+rVV10": {"on_each_member's_sign": {"agree": 2, "disagree": 4}, "on_each_pair's_order": {"agree": 11, "disagree": 3, "too_close_to_tell": 1}, "mean_difference": 1.66, "mean_absolute_difference_as_percent_of_the_mean_size": 94.2, "mean_absolute_difference_in_changes_between_members_as_percent_of_their_mean_size": 59.7}}}, {"quantity": "the reaction energy, in eV", "methods_and_checks": [{"for": ["amorphous InGaZnO₄ with 6.9 OH per nm²", "hydroxylated monoclinic HfO₂(-111), with 2.3 terminal OH and 2.3 bridging OH per nm²", "hydroxylated wurtzite ZnO(0001), with 5.6 bridging OH per nm²", "hydroxylated α-Al₂O₃(0001), with 15.3 bridging OH per nm²"], "about": "Plane-wave PAW DFT on slabs in VASP 6.6.1, with no zero-point terms. A learned potential proposed the structures, r²SCAN+rVV10 converged them, and any other method is a single point on those. This sort of step missed our check against measurements. Against 4 measured apparent activation energies, of silanes with silica's OH and of water with Al–CH₃, with zero-point terms added, r²SCAN+rVV10 was off by 0.27 eV on average (31% of their mean size), and too low in 2. On the same structures the error was 0.26 eV (30%) in HSE06-D3(BJ), 0.28 eV (33%) in rev-vdW-DF2, 0.48 eV (56%) in RPBE. Of 5 differences over 0.3 eV between those cases, r²SCAN+rVV10 had the right sign in 3, and was off by 0.45 eV (55%) on average. One reference was measured in supercritical CO₂, and one is our slope through two measured rates. No barrier of a metal precursor, or on a nitride, was checked. As a rough test of energies, one molecule's ligand exchanges in r²SCAN+rVV10 released this share of a whole cycle's measured heat, which includes the film's condensation: 72% for Al₂O₃. These checks, and any counts of repeated searches, are from calculations in our DFT code, another code. On our DFT code's structures for 81 cases, VASP's barriers and energies differed from that code's by a mean 0.016 eV in r²SCAN+rVV10 (1.4% of their mean size), by 0.009 eV or less in HSE06-D3(BJ) and RPBE (under 1%), and by 0.031 eV in rev-vdW-DF2 (3%). In the 38 quickest of 64 cases that were repeated whole, r²SCAN+rVV10's values differed by a median 0.013 eV (1%). But three of those searches ended with another path or site, and had values up to fourfold, or 1.5 eV, apart. RPBE has no dispersion term, so can put a state that dispersion binds, as it does a large adsorbed molecule, far too high. The methods' agreement is therefore also counted without it."}, {"for": ["α-cristobalite SiO₂(101) with 4.9 single silanols per nm²", "β-Si₃N₄(0001) with 6.0 NH₂ and 6.0 NH per nm²"], "about": "Plane-wave PAW DFT on slabs in VASP 6.6.1, with no zero-point terms. A learned potential proposed the structures, r²SCAN+rVV10 converged them, and any other method is a single point on those. This sort of step missed our check against measurements. Against 4 measured apparent activation energies, of silanes with silica's OH and of water with Al–CH₃, with zero-point terms added, r²SCAN+rVV10 was off by 0.27 eV on average (31% of their mean size), and too low in 2. On the same structures the error was 0.26 eV (30%) in HSE06-D3(BJ), 0.28 eV (33%) in rev-vdW-DF2, 0.48 eV (56%) in RPBE. Of 5 differences over 0.3 eV between those cases, r²SCAN+rVV10 had the right sign in 3, and was off by 0.45 eV (55%) on average. One reference was measured in supercritical CO₂, and one is our slope through two measured rates. No barrier of a metal precursor, or on a nitride, was checked. As a rough test of energies, one molecule's ligand exchanges in r²SCAN+rVV10 released this share of a whole cycle's measured heat, which includes the film's condensation: 72% for Al₂O₃. These checks, and any counts of repeated searches, are from calculations in our DFT code, another code. On our DFT code's structures for 81 cases, VASP's barriers and energies differed from that code's by a mean 0.016 eV in r²SCAN+rVV10 (1.4% of their mean size), by 0.009 eV or less in HSE06-D3(BJ) and RPBE (under 1%), and by 0.031 eV in rev-vdW-DF2 (3%). In the 38 quickest of 64 cases that were repeated whole, r²SCAN+rVV10's values differed by a median 0.013 eV (1%). But three of those searches ended with another path or site, and had values up to fourfold, or 1.5 eV, apart. RPBE has no dispersion term, so can put a state that dispersion binds, as it does a large adsorbed molecule, far too high. The methods' agreement is therefore also counted without it. A value “on a cluster” is a hybrid's on the slab, corrected to the named method on a cluster that is cut from it, and so isn't independent of that hybrid's."}], "members": [{"member": "amorphous InGaZnO₄ with 6.9 OH per nm²", "note": "Its own record lists a doubt. It lies at whichever site of one amorphous patch its own search chose, so a difference from another member can be that of their sites.", "r²SCAN+rVV10": -0.74, "HSE06-D3(BJ)": -0.74, "rev-vdW-DF2": -0.5, "RPBE": 0.47}, {"member": "hydroxylated monoclinic HfO₂(-111), with 2.3 terminal OH and 2.3 bridging OH per nm²", "note": "Its own record lists a doubt.", "r²SCAN+rVV10": -0.97, "HSE06-D3(BJ)": -1.1, "rev-vdW-DF2": -0.72, "RPBE": 0.42}, {"member": "hydroxylated wurtzite ZnO(0001), with 5.6 bridging OH per nm²", "note": "Its own record lists a doubt. Its barrier is out of a deeper well, in which a ligand has passed to the surface.", "r²SCAN+rVV10": -1.35, "HSE06-D3(BJ)": -1.47, "rev-vdW-DF2": -1.13, "RPBE": -0.19}, {"member": "hydroxylated α-Al₂O₃(0001), with 15.3 bridging OH per nm²", "r²SCAN+rVV10": -1.09, "HSE06-D3(BJ)": -1.22, "rev-vdW-DF2": -0.95, "RPBE": 0.13}, {"member": "α-cristobalite SiO₂(101) with 4.9 single silanols per nm²", "note": "In RPBE another of its products lies lower.", "r²SCAN+rVV10": 0.2, "HSE06-D3(BJ)": 0.18, "rev-vdW-DF2": 0.28, "RPBE": 0.91}, {"member": "β-Si₃N₄(0001) with 6.0 NH₂ and 6.0 NH per nm²", "r²SCAN+rVV10": 0.17, "HSE06-D3(BJ)": -0.03, "rev-vdW-DF2": 0.17, "RPBE": 0.74, "ωB97M-V on a cluster": 0.03}], "agreement": {"margin": 0.03, "all methods but RPBE and ωB97M-V on a cluster": {"on_each_member's_sign": {"agree": 5, "disagree": 0, "too_close_to_tell": 1}, "on_each_pair's_order": {"agree": 14, "disagree": 0, "too_close_to_tell": 1}}, "all methods": {"on_each_member's_sign": {"agree": 2, "disagree": 3, "too_close_to_tell": 1}, "on_each_pair's_order": {"agree": 14, "disagree": 0, "too_close_to_tell": 1}}, "HSE06-D3(BJ) against r²SCAN+rVV10": {"on_each_member's_sign": {"agree": 5, "disagree": 0, "too_close_to_tell": 1}, "on_each_pair's_order": {"agree": 14, "disagree": 0, "too_close_to_tell": 1}, "mean_difference": -0.1, "mean_absolute_difference_as_percent_of_the_mean_size": 13.3, "mean_absolute_difference_in_changes_between_members_as_percent_of_their_mean_size": 11.4}, "rev-vdW-DF2 against r²SCAN+rVV10": {"on_each_member's_sign": {"agree": 6, "disagree": 0}, "on_each_pair's_order": {"agree": 14, "disagree": 0, "too_close_to_tell": 1}, "mean_difference": 0.155, "mean_absolute_difference_as_percent_of_the_mean_size": 20.6, "mean_absolute_difference_in_changes_between_members_as_percent_of_their_mean_size": 15.4}, "RPBE against r²SCAN+rVV10": {"on_each_member's_sign": {"agree": 3, "disagree": 3}, "on_each_pair's_order": {"agree": 14, "disagree": 0, "too_close_to_tell": 1}, "mean_difference": 1.04, "mean_absolute_difference_as_percent_of_the_mean_size": 138.5, "mean_absolute_difference_in_changes_between_members_as_percent_of_their_mean_size": 48.3}}}]}